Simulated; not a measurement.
{"formula": "HIO3", "space_group": "P2_12_12_1", "property": "vacancy", "of": {"defect": "I vacancy", "charge": 0}, "method": {"name": "r²SCAN+rVV10 supercell, relaxed in a fixed cell", "program": "dft", "known_error": "In 25 pure metals the vacancy's energy was 0.3 eV from the measured one on average and up to 1.1 eV off, and five vacancies other than O's in compounds with a gap were 0.2 to 1.1 eV too low; no alloy or metallic compound was checked, and of magnetic compounds only two oxides, whose O vacancies were 0.3 and 0.9 eV too high."}, "notes": ["It is in a supercell of 80 atoms that repeats every 10.9 Å.", "In the compound the chemical potential of I is at most its element's, and wherever it is lower, the vacancy costs less by as much.", "Only the neutral defect was calculated, though in a crystal with a gap a charged one may cost less.", "The values leave out spin–orbit coupling.", "The remaining notes are on the crystal's structure and ground state.", "The gap in r²SCAN+rVV10 is typically 20 to 30% too narrow, by our tests.", "With spin–orbit coupling a gap in r²SCAN+rVV10 is usually too narrow, so it needn't be nearer the real one than the gap without."], "structure": {"cell": {"a": 5.449, "b": 5.782, "c": 7.587}, "sites": [["H", "4a", 0.2411, 0.1755, 0.3678], ["I", "4a", 0.2102, 0.5916, 0.338], ["O", "4a", 0.0724, 0.9748, 0.2566], ["O", "4a", 0.1, 0.6657, 0.5538], ["O", "4a", 0.16, 0.6968, 0.9203]], "relaxed_in": "r²SCAN+rVV10", "starting_structure": "a measured one, of the deuterated compound, from the Crystallography Open Database"}, "values": {"formation_energy_with_its_atom_put_in_its_element_eV": 3.25, "the_same_with_no_atom_moved_eV": 8.92, "element_as": "solid I₂ (space group Cmce)", "change_of_net_moment_muB": 1.0}, "ground_state": {"method": "r²SCAN+rVV10", "program": "dft", "energy_above_hull_meV_per_atom": 0, "magnetic_order": "none"}, "notes_on_the_results": {"notes": ["Relaxing moves the nearest atoms: 3 O by between 1.15 Å inwards and 0.04 Å outwards. That counts only the distance from the site, and the whole move is up to 1.74 Å. The distances that shorten by 0.4 Å or more, to under 3.6 Å, are 1 O–O from 2.77 to 1.25 Å, 1 O–O from 2.80 to 1.50 Å, 1 O–O from 2.67 to 2.25 Å, 1 I–O from 4.94 to 3.55 Å, 1 H–O from 2.72 to 1.81 Å, 1 H–I from 3.82 to 3.17 Å and 15 more, which may include new bonds. Further out, 2 H move by 0.9 to 1.2 Å.", "The crystal's gap in r²SCAN+rVV10 is 3.59 eV, and the vacancy leaves 1.0 empty states in it, about 2.4 eV above the valence band. Its filled levels lie up to about 0.1 eV above the valence band.", "A learned potential (PET-OMat) gave DFT its first guess. It also pushed the atoms around this vacancy to look for other minima, and the lowest that it reached in that way led DFT to a higher form. Six further starting structures for DFT had a new bond between two of the vacancy's anions, or one anion moved into the empty site. One of the first kind gave the lowest form. Also relaxed: the same site from a starting structure with an anion in the empty site, 0.02 eV higher (its largest move is O's 1.74 Å and its shortest new contact is O–O at 1.25 Å); the same site from its first guess, 0.06 eV higher (its largest move is O's 1.68 Å, its shortest new contact is O–O at 1.25 Å and its highest filled level lies about 0.4 eV above the valence band); the same site from a starting structure with an anion in the empty site, 0.12 eV higher (its largest move is O's 1.75 Å, its shortest new contact is H–O at 1.00 Å and its highest filled level lies about 0.7 eV above the valence band); the same site from a pushed guess, 0.18 eV higher; the same site from the undistorted crystal, 1.54 eV higher.", "The remaining notes are on the crystal's structure and ground state.", "Its volume ends 5% smaller than in the measured structure from which it began. The calculation leaves out thermal and zero-point expansion."]}, "run_times": {"this_property": ["The learned potential PET-OMat, relaxations of a supercell with a vacancy (79 atoms, 1 defect position): 2.6 min on 16 vCPUs (AMD EPYC).", "r²SCAN+rVV10 relaxation in a fixed cell, 19 runs (8 k-points): from 52 s (79 atoms, spin-polarised, 8 steps) to 2.6 min (79 atoms, 19 steps) on 16 vCPUs, summing to 24 min.", "r²SCAN+rVV10 single point, 24 runs (79 atoms, spin-polarised): from 25 s to 3.4 min (both of those: 8 k-points) on 16 vCPUs, summing to 18 min.", "r²SCAN+rVV10 single point, 2 runs (20 atoms): 15 s (32 k-points) and 20 s (64 k-points) on 4 vCPUs (AMD EPYC).", "Together these used 12 vCPU-hours.", "Its runs, timed or not, include those on the perfect crystal, but not any shared ones behind its element's energy."]}}